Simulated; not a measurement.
{"formula": "ZnMnGa4Se8", "space_group": "P-4", "property": "altermagnetism and spin splitting", "method": {"name": "r²SCAN+rVV10", "program": "dft", "known_error": "Its classing of a given order agreed with a second analysis for all 137 antiferromagnets in our tests, so it is as sure as the calculated order and structure."}, "notes": ["In the calculated order, spins are opposed in half of the Mn–Mn pairs at 5.58 Å and in all at 7.90 Å. The real crystal's pattern can be another.", "The remaining notes are on the crystal's structure and ground state.", "Without a U, the gap in r²SCAN+rVV10 of a compound with moments on an open d shell can be several times too narrow.", "r²SCAN+rVV10 can choose the wrong magnetic order, or give one to a crystal that really has none."], "values": {"is_altermagnet": false, "largest_spin_moment_within_a_sphere_μB": 4.25}, "structure": {"cell": {"a": 5.584, "c": 10.842}, "sites": [["Zn", "1a", 0, 0, 0], ["Mn", "1d", 0.5, 0.5, 0.5], ["Ga", "1b", 0, 0, 0.5], ["Ga", "1c", 0.5, 0.5, 0], ["Ga", "2g", 0, 0.5, 0.2478], ["Se", "4h", 0.2309, 0.2527, 0.6359], ["Se", "4h", 0.2423, 0.7345, 0.8678]], "relaxed_in": "r²SCAN+rVV10", "starting_structure": "a calculated one from the Materials Project"}, "ground_state": {"method": "r²SCAN+rVV10", "program": "dft", "energy_above_hull_meV_per_atom": 1, "magnetic_order": "antiferromagnetic"}, "notes_on_the_results": {"notes": ["It isn't an altermagnet, since a translation takes one spin's atoms to the other's, which makes the two spins' bands the same at every k-point. None of the orders that were searched is one."]}}